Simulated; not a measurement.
{"formula": "Ag2MgSiSe3S", "space_group": "Cm", "property": "doping limits", "method": {"name": "r²SCAN supercells of the charged native defects, at one k-point, corrected for their size, and set against HSE06's band edges", "program": "VASP 6.6.1, with our DFT code for the band edges and the permittivity, and pydefect 0.10.1 for the correction", "known_error": "Where two crystals' limits differed by 0.75 eV or more, the one with the lower value had reached the higher measured carrier density in 26 of 26 p-type pairs, mostly against three oxides, and 36 of 47 n-type ones, and in wide gaps the limits can be too hopeful by 0.7 eV or more."}, "notes": ["A limit is the Fermi level at which the first of these native defects costs nothing, and says nothing of whether a dopant dissolves or is shallow.", "The remaining notes are on the crystal's structure and ground state.", "r²SCAN puts Cu's and Ag's filled d levels too high, so such a compound's gap is typically 0.6 to 1.1 eV too narrow, and can close."], "caution": "Some of these results are doubtful; see the notes after them.", "structure": {"cell": {"a": 7.998, "b": 8.095, "c": 7.183, "beta": 123.52}, "sites": [["Ag", "4b", 0, 0.2327, 0], ["Mg", "2a", 0.4898, 0, 0.482], ["Si", "2a", 1.0006, 0, 0.4858], ["Se", "2a", 0.6573, 0, 0.2548], ["Se", "4b", 0.1082, 0.2273, 0.7121], ["S", "2a", 0.1167, 0, 0.2787]], "relaxed_in": "r²SCAN", "starting_structure": "a calculated one from the Open Quantum Materials Database"}, "values": {"host_band_gap_eV": 1.9, "p_type_limit_above_valence_band_eV": 0.14, "n_type_limit_below_conduction_band_eV": 0.87, "growth_for_these_limits": "the best for each doping"}, "ground_state": {"method": "r²SCAN", "program": "our DFT code", "energy_above_hull_meV_per_atom": 54, "magnetic_order": "none"}, "notes_on_the_results": {"notes": ["The limits are from vacancies of Ag, Mg, Si, Se and S; the vacancy of a whole SiSe₃S ion; interstitial Ag, Mg, Si, Se and S; the antisites S on Ag, S on Mg, S on Si, Se on Ag, Se on Mg, Se on Si, Ag on S, Ag on Se, Mg on S, Mg on Se, Mg on Ag, Si on Ag, Si on Mg, Ag on Mg, Mg on Si, Si on S and Si on Se. Net charges are in brackets, with any spin. With its electrons paired, each is taken at its usual charges, or, if it has none, at growing charges of both signs, up to one that is too great for it, and beyond 4 only as far as its ions' full charges lead. Unpaired electrons are tried where one of those states has a level for them. A listed state needn't be the defect's stable one anywhere in the gap, and at a high charge may include carriers that the host traps beside it. No molecular ion was calculated as an interstitial. The supercell has 48 atoms, and its images lie 10.8 Å apart. There, at one mean-value k-point, away from Γ, VASP relaxed 126 defect structures with PBEsol, and then, with r²SCAN, each defect's best at each charge that it held. A relaxation stops, often at its first step in the second functional, once it is predicted to gain under 4 meV more in the first or 8 meV in the second, and that gain is counted. One that runs out of steps may have up to 50 meV left. The size correction (after Kumagai and Oba) uses a static permittivity of 8.3 to 8.6 by axis.", "Aligned by the mean electrostatic potential, HSE06's valence-band top lies 0.41 eV below r²SCAN's, and its conduction-band bottom 0.16 eV above r²SCAN's, whose gap is 1.34 eV with the supercell's settings. The chemical potentials are bounded by the crystal's competing phases, calculated in our DFT code with r²SCAN at 0 K. Any lower form of its own formula is ignored. These energies put the crystal 54 meV per atom above its competing phases of other formulas, so it is taken as level with them, which narrows the chemical potentials' range or fixes them. No growth is in equilibrium with so unstable a crystal. Its own atoms' chemical potentials are on average 0.05 eV higher than those that are used, and one element's may be many times that, which could shift a limit either way.", "p-type limit: 0.14 eV, counted from the valence-band top into the gap. With the Fermi level there, Mg on Ag (+) costs nothing. By HSE06's edges that is too near the edge to tell whether p-type doping is hindered. This is with chemical potentials, counted from the elements at 0 K, of −0.27 eV for Ag, −3.01 eV for Mg, −1.58 eV for Si, 0.00 eV for Se and −0.42 eV for S, in equilibrium with elemental Se, solid Ag₈SiSe₆ from Alexandria, solid Mg₂SiS₄ from the Materials Project, solid Mg₂SiSe₄ from the Materials Project and solid SiSe₂ (structure by analogy). The limit depends on how stable solid Ag₈SiSe₆ and solid SiSe₂ really are, for which only a predicted structure was used.", "In that growth, with the Fermi level at the valence-band top, the formation energies, in the order in which the donors would pin it, are −0.14 eV for Mg on Ag (+), 0.84 eV for Si on Mg (2+), 1.71 eV for Si on Ag (3+), 0.63 eV for interstitial Ag (+), 1.33 eV for the S vacancy (2+), 1.57 eV for the Se vacancy (2+), 1.63 eV for interstitial Mg (2+), 0.87 eV for Se on Ag (+), 2.66 eV for Ag on Se (3+), 4.21 eV for Mg on Se (4+), 2.19 eV for Si on Ag (2+, spin 1/2), 2.41 eV for Ag on Se (2+, spin 1/2), 4.24 eV for Mg on Se (3+, spin 1/2), 3.01 eV for interstitial Si (2+), 1.51 eV for S on Ag (+), 3.23 eV for Mg on S (2+), 1.65 eV for Si on Mg (+, spin 1/2), 3.50 eV for Mg on Se (2+), 2.15 eV for the S vacancy (+, spin 1/2), 2.28 eV for the Se vacancy (+, spin 1/2), 2.30 eV for Ag on S (+), 2.40 eV for Ag on Se (+), 3.00 eV for interstitial Mg (+, spin 1/2) and 3.91 eV for interstitial Si (+, spin 1/2). Where a defect costs more at a greater charge, by these energies it never takes that charge with the Fermi level in the gap. For the SiSe₃S vacancy (4+), Ag on S (3+) and Mg on S (4+) there is only a rough estimate from PBEsol, by which each would pin the Fermi level later. Mg on Ag (+) has 1 S at 2.48 Å and 3 Se at 2.57 Å, where Ag had 1 S at 2.52 Å and 3 Se at 2.65 Å.", "n-type limit: 0.87 eV, counted from the conduction-band bottom into the gap. With the Fermi level there, Ag on Mg (−) costs nothing. This is with chemical potentials, counted from the elements at 0 K, of 0.00 eV for Ag, −2.47 eV for Mg, −0.50 eV for Si, −0.54 eV for Se and −0.97 eV for S, in equilibrium with elemental Ag, solid Ag₈SiSe₆ from Alexandria, solid Mg₂SiS₄ from the Materials Project, solid Mg₂SiSe₄ from the Materials Project and solid SiSe₂ (structure by analogy). The limit depends on how stable solid Ag₈SiSe₆ and solid SiSe₂ really are, for which only a predicted structure was used.", "In that growth, with the Fermi level at the conduction-band bottom, the formation energies, in the order in which the acceptors would pin it, are −0.87 eV for Ag on Mg (−), −0.76 eV for the Ag vacancy (−), −0.92 eV for the Mg vacancy (2−), −0.20 eV for Mg on Si (2−), 0.70 eV for Se on Mg (2−), 2.53 eV for the Si vacancy (4−), 1.26 eV for S on Mg (2−), 2.17 eV for the Si vacancy (3−, spin 1/2), 1.47 eV for the Se vacancy (2−), 1.47 eV for the S vacancy (2−), 3.18 eV for Ag on Se (3−), 1.09 eV for Mg on Si (−, spin 1/2), 2.47 eV for Ag on Se (2−, spin 1/2), 1.25 eV for Se on Mg (−, spin 1/2), 1.27 eV for the S vacancy (−, spin 1/2), 2.63 eV for Si on Se (2−), 2.70 eV for Si on S (2−), 1.46 eV for the Se vacancy (−, spin 1/2), 1.57 eV for Ag on S (−), 1.75 eV for Ag on Se (−), 1.96 eV for S on Mg (−, spin 1/2), 4.13 eV for Mg on Se (2−), 2.11 eV for Si on S (−, spin 1/2), 2.19 eV for Si on Se (−, spin 1/2), 4.59 eV for Mg on S (2−) and 4.26 eV for Mg on Se (−, spin 1/2). Where a defect costs more at a greater charge, by these energies it never takes that charge with the Fermi level in the gap. For interstitial S (2−), interstitial Se (2−), a lower form of S on Mg (2−), S on Mg (4−), a lower form of Se on Mg (2−), Se on Mg (4−), Ag on S (3−), a lower form of Ag on Se (3−), a lower form of Mg on S (2−), Mg on S (4−) and Mg on Se (4−) there is only a rough estimate from PBEsol, by which each would pin the Fermi level later. Ag on Mg (−) has 1 S at 2.57 Å and 3 Se at 2.68 Å, where Mg had 1 S at 2.49 Å and 3 Se at 2.61 Å.", "Interstitial Si (4+), interstitial Si (3+), S on Ag (3+), S on Ag (2+), S on Mg (2+), S on Mg (+), S on Si (2+), S on Si (+), Se on Ag (3+), Se on Ag (2+), Se on Mg (2+), Se on Mg (+), Se on Si (2+), Se on Si (+) and the Mg vacancy (−) are left out, since each doesn't hold that charge here, and takes electrons from the valence band or from distant atoms. Mg on S (−) is left out, since it doesn't hold that charge here, and gives electrons to the conduction band or to distant atoms. Whether a defect holds a charge was tested only in PBEsol or r²SCAN, so a state that is left out might be held with the Fermi level between r²SCAN's band edge and HSE06's. The p-type limit lies beyond r²SCAN's own band edge, so such a state could pin the Fermi level sooner. A hole or an electron in a wide orbital that is made of a band's own states is taken to move with that band's edge from r²SCAN to HSE06. The formation energies above include that change, which is 0.41 eV for Mg on Se (3+, spin 1/2) and 0.41 eV for Mg on Si (−, spin 1/2)."]}, "run_times": {"this_property": ["Our DFT code, r²SCAN single point (8 atoms, 60 k-points): 12 s on 4 vCPUs (AMD EPYC).", "Our DFT code, HSE06 single point with band energies (8 atoms, 75 k-points, bands at 1 k-point): 1.7 min on 16 vCPUs (AMD EPYC).", "Our DFT code, r²SCAN single point with band energies (8 atoms, 100 k-points, bands at 4 k-points): 18 s on 4 vCPUs (AMD EPYC).", "Our DFT code, r²SCAN DFPT Γ-point phonons, permittivity and Born charges with their ground state (8 atoms, 128 k-points, further k-points of its own for the field's response): 88 s on 16 vCPUs (AMD EPYC).", "pydefect, finite-size charge corrections, 176 runs: 2 to 4 s each on 4 vCPUs, summing to 8.1 min.", "Its runs, timed or not, include those on the perfect crystal, and any on an element, but not those behind its hull of competing phases."]}}